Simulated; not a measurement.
{"formula": "Ba3Ti2O7", "space_group": "I4/mmm", "property": "phonon spectrum", "method": {"name": "harmonic phonons by finite displacements in r²SCAN", "program": "Our DFT code for the forces and phonopy 4.13 for the interpolation, with our own scripts for the force constants and sums", "known_error": "In our tests of r²SCAN, 11 of 136 crystals with a measured structure had an imaginary mode, and in 7 crystals whose lowest mode was at 20i to 73i cm⁻¹, VASP's lay within 9 cm⁻¹ of it."}, "notes": ["The force constants are from frozen waves at 4 distinct wavevectors, on a superlattice that is at least 8 Å across.", "The LO–TO splitting is from Born charges and ε∞ found by perturbation theory in our DFT code with r²SCAN.", "The optical frequencies at Γ are without the shift of the longitudinal modes.", "The zone's boundary is listed only where a wave doubles the cell.", "The dispersion's lines are in the reciprocal axes of the conventional cell, and run from Γ up to the wave that doubles the primitive cell. A point with * is interpolated, which is least sure for the lowest branches, and can make a real mode imaginary. At ζ = 0 the longitudinal modes have their shift for that direction. On a superlattice under 10 Å across, a low mode with * can be off by half or more, as one was in our test of HfVGe.", "A negative frequency is an imaginary one.", "Wavevectors q are in the reciprocal axes of the conventional cell.", "The remaining notes are on the crystal's structure and ground state.", "The gap in r²SCAN is typically 20 to 30% too narrow, by our tests."], "caution": "Some of these results are doubtful; see the notes after them.", "values": {"has_imaginary_modes": true, "most_imaginary_frequency_cm-1": -165, "most_imaginary_at": "q = (0, 0, 1)", "highest_frequency_cm-1": 732, "optical_frequencies_at_gamma_cm-1": [-165, -165, -142, -142, 83, 83, 100, 100, 128, 140, 172, 172, 181, 181, 182, 237, 265, 265, 279, 279, 304, 319, 319, 320, 337, 457, 457, 466, 470, 471, 471, 600, 608], "highest_longitudinal_frequency_at_gamma_cm-1": 643, "frequencies_at_zone_boundary_cm-1": {"q = (0, 0, 1)": [-165, -165, -141, -141, 35, 35, 67, 67, 73, 100, 104, 104, 154, 171, 171, 183, 183, 190, 246, 271, 271, 272, 272, 319, 319, 319, 337, 447, 458, 458, 471, 471, 491, 579, 628, 636], "q = (1/2, 0, 1/2)": [-138, -120, 74, 94, 94, 96, 105, 107, 110, 112, 150, 198, 203, 211, 233, 238, 240, 254, 281, 288, 315, 329, 344, 350, 399, 404, 414, 416, 431, 433, 434, 473, 498, 525, 669, 687], "q = (1/2, 1/2, 0)": [101, 107, 107, 113, 119, 126, 126, 131, 131, 163, 180, 196, 196, 203, 206, 220, 262, 266, 332, 334, 385, 385, 391, 403, 414, 416, 416, 416, 416, 416, 439, 439, 453, 472, 721, 732]}, "dispersion_cm-1": {"(ζ, 0, 0)": {"ζ = 0": [-165, -142, -142, 0, 0, 0, 83, 83, 99, 100, 128, 140, 163, 172, 181, 181, 182, 237, 265, 265, 279, 279, 304, 319, 319, 320, 337, 457, 457, 460, 466, 470, 471, 600, 608, 620], "ζ = 1/2*": [-138, -120, 74, 94, 94, 96, 105, 108, 109, 112, 150, 198, 205, 211, 224, 238, 249, 253, 278, 288, 315, 329, 344, 350, 399, 404, 414, 419, 426, 433, 435, 474, 497, 525, 669, 687], "ζ = 1": [-165, -165, -141, -141, 35, 35, 67, 67, 73, 100, 104, 104, 154, 171, 171, 183, 183, 190, 246, 271, 271, 272, 272, 319, 319, 319, 337, 447, 458, 458, 471, 471, 491, 579, 628, 636]}, "(ζ, ζ, 0)": {"ζ = 0": [-165, -142, -142, 0, 0, 0, 83, 83, 99, 100, 128, 140, 163, 172, 181, 181, 182, 237, 265, 265, 279, 279, 304, 319, 319, 320, 337, 457, 457, 460, 466, 470, 471, 600, 608, 620], "ζ = 1/4*": [74, 75, 89, 98, 106, 108, 113, 113, 131, 185, 194, 205, 206, 219, 226, 229, 245, 247, 258, 262, 272, 319, 323, 341, 362, 364, 403, 434, 440, 444, 460, 471, 491, 493, 675, 680], "ζ = 1/2": [101, 107, 107, 113, 119, 126, 126, 131, 131, 163, 180, 196, 196, 203, 206, 220, 262, 266, 332, 334, 385, 385, 391, 403, 414, 416, 416, 416, 416, 416, 439, 439, 453, 472, 721, 732]}, "(0, 0, ζ)": {"ζ = 0": [-165, -165, -142, -142, 0, 0, 0, 83, 83, 100, 100, 128, 147, 172, 172, 181, 181, 203, 237, 265, 265, 279, 279, 319, 319, 320, 337, 457, 457, 466, 470, 471, 471, 600, 605, 643], "ζ = 1/2*": [-165, -165, -141, -141, 23, 23, 44, 76, 76, 102, 102, 117, 151, 171, 171, 182, 182, 196, 242, 267, 267, 277, 277, 319, 319, 319, 337, 453, 457, 457, 471, 471, 484, 586, 619, 640], "ζ = 1": [-165, -165, -141, -141, 35, 35, 67, 67, 73, 100, 104, 104, 154, 171, 171, 183, 183, 190, 246, 271, 271, 272, 272, 319, 319, 319, 337, 447, 458, 458, 471, 471, 491, 579, 628, 636]}}, "density_of_states": {"bin_width_cm-1": 40, "percent_of_modes": [0, 3, 17, 5, 5, 12, 9, 6, 6, 5, 9, 9, 4, 1, 0, 0, 3, 2, 0], "percent_imaginary": 2.8}, "mean_frequency_cm-1": null, "zero_point_energy_meV_per_atom": null, "vibrational_entropy_J_per_K_mol_atoms": null, "isochoric_heat_capacity_J_per_K_mol_atoms": null}, "structure": {"cell": {"a": 4.004, "c": 21.34}, "sites": [["Ba", "2a", 0, 0, 0], ["Ba", "4e", 0, 0, 0.1833], ["Ti", "4e", 0, 0, 0.405], ["O", "2b", 0, 0, 0.5], ["O", "4e", 0, 0, 0.3142], ["O", "8g", 0, 0.5, 0.0945]], "relaxed_in": "r²SCAN", "starting_structure": "a calculated one from the Alexandria database"}, "ground_state": {"method": "r²SCAN", "program": "our DFT code", "energy_above_hull_meV_per_atom": 7, "magnetic_order": "none"}, "notes_on_the_results": {"notes": ["There are imaginary modes at 3 of the 4 wavevectors that were calculated. The lowest calculated mode is 165i cm⁻¹ at the zone-boundary point q = (0, 0, 1). It has 52% of its kinetic energy on O and 48% on Ti, and moves the atoms mostly perpendicular to c. O moves furthest. So the crystal would distort at 0 K, unless zero-point motion prevents it. Heat can make such a structure stable, which harmonic phonons can't show.", "The sums over the modes don't count as values, since they need every mode to be real. With every imaginary mode, which is 2.8% of all, taken as a real one of the same size, the sums over the zone give a mean frequency of 286 cm⁻¹, a zero-point energy of 53.3 meV per atom, and at 298 K an entropy of 23.9 and a heat capacity of 20.8 J/(K·mol of atoms)."]}, "run_times": {"this_property": ["Our DFT code, r²SCAN single point (12 atoms, 200 k-points): 23 s on 4 vCPUs (AMD EPYC).", "Our DFT code, r²SCAN single point, 37 runs: from 12 s (12 atoms, 200 k-points) to 33 s (24 atoms, 100 k-points) on 16 vCPUs (AMD EPYC), summing to 15 min.", "Our DFT code, r²SCAN DFPT permittivity and Born charges with their ground state (12 atoms, 100 k-points, further k-points of its own for the field's response): 10 s on 16 vCPUs (AMD EPYC).", "phonopy, phonon spectrum and thermal properties from given force constants (12 atoms): 3 s on 4 vCPUs (AMD EPYC).", "phonopy, phonon density of states from given force constants (12 atoms): 2 s on 4 vCPUs (AMD EPYC).", "phonopy, phonon dispersion from given force constants (12 atoms): 1 s on 4 vCPUs (AMD EPYC).", "Together these used 4.0 vCPU-hours."]}}